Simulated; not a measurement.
{"formula": "As", "space_group": "R-3m", "property": "relaxed structure and ground state", "method": {"name": "r²SCANh", "program": "dft", "in_general": "The crystal is relaxed with density functional theory in a plane-wave PAW code, using r²SCANh, a hybrid of r²SCAN with a tenth of exact exchange, with spin. DFT starts from a learned potential's guess (PET-MAD or PET-OMat) where that lies near the starting structure, and from the starting structure too where the guess goes far. A few collinear magnetic orders are tried wherever a moment survives, and the relaxation keeps the starting symmetry unless such an order lowers it. All this is at 0 K, for perfectly ordered crystals, without zero-point energy, spin–orbit coupling, a Hubbard U or long-range dispersion forces. Here r²SCAN relaxes each crystal first and searches its magnetic orders. r²SCANh then relaxes it again on a coarser k-mesh, and its energy is corrected to the usual mesh by the change that r²SCAN shows between the two. That leaves an error of about 2 meV per atom in an insulator, and up to 20 in a metal. Where both functionals give a crystal no moments and a gap of over 0.15 eV, and r²SCAN shows that the coarser mesh displaces its structure, that is corrected in the same way."}, "notes": ["Formation energy: 0.000 eV per atom, from grey As (space group R-3m)."], "caution": "Some of these results are doubtful; see the notes after them.", "structure": {"cell": {"a": 3.578, "c": 15.309}, "sites": [["As", "6c", 0, 0, 0.211]], "relaxed_in": "r²SCANh", "starting_structure": "a measured one from the Crystallography Open Database", "before_relaxation": {"space_group": "R-3m", "cell": {"a": 3.76, "c": 10.547}, "sites": [["As", "6c", 0, 0, 0.2271]]}}, "values": {"volume_Å3_per_atom": 28.29, "density_g_per_cm3": 4.4, "formation_energy_eV_per_atom": 0.0, "band_gap_eV": 1.05, "least_direct_gap_eV": 1.77, "magnetic_order": "none"}, "measured": ["Measured at 299 K: a = 3.760 Å and c = 10.547 Å (Schiferl and Barrett, Journal of Applied Crystallography, 1969; COD 9009652). The relaxed volume is 31.4% larger. In the measured cell, the relaxed fractional coordinates put every atom within 0.17 Å of its measured place."], "notes_on_the_results": {"notes": ["Relaxed As: space group R-3m, 2 atoms in the primitive cell, 28.29 Å³ per atom, 4.40 g/cm³", "Neighbours: As has 3 As at 2.47 Å.", "The strongest bonds, judged by their lengths, form layers, and the shortest contact between those is As–As at 4.28 Å.", "DFT ends in this structure both from the starting structure and from a learned potential's guess.", "Magnetism: no moments.", "r²SCAN had relaxed the crystal to 28.44 Å³ per atom.", "Band gap (r²SCANh): 1.05 eV, indirect, from the zone-boundary point k = (0, 0, 1.5) to a point near k = (0.35, 0, 0.36). The least direct gap is 1.77 eV, at the zone-boundary point k = (0, 0, 1.5). On this structure r²SCAN's gap is 0.63 eV, and its least direct gap is 1.32 eV. Here k is in the reciprocal axes of the conventional cell."], "on_the_method": {"caveats": ["Its layers, chains or molecules are all but unbound in this functional, so its volume probably depends on where the relaxation stopped."]}}, "run_times": {"this_calculation": ["r²SCAN single point, 4 runs (2 atoms): from 2 s (196 k-points) to 4 s (6×6×6 k-mesh, spin-polarised) on 4 vCPUs, summing to 12 s.", "r²SCAN relaxation, 6 runs (2 atoms): from 3 s (196 k-points, 2 steps) to 40 s (2,048 k-points, 13 steps) on 4 vCPUs, summing to 1.7 min.", "r²SCANh relaxation (2 atoms, 196 k-points, 4 steps): 25 s on 16 vCPUs (AMD EPYC).", "r²SCAN single point with band energies, 3 runs (2 atoms, 392 k-points): from 1 s (bands at 24 k-points) to 4 s (bands at 214 k-points) on 4 vCPUs, summing to 7 s.", "r²SCANh single point (2 atoms, 256 k-points): 7 s on 16 vCPUs (AMD EPYC).", "r²SCANh single point with band energies (2 atoms, 256 k-points, bands at 2 k-points): 12 s on 16 vCPUs (AMD EPYC).", "Together these used 20 vCPU-minutes."]}}